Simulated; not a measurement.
{"formula": "Ba2Ce2O5", "space_group": "C2/m", "property": "orbital make-up of the electronic states", "method": {"name": "r²SCAN+U (U = 1 eV on Ce), with Löwdin's projections of the states", "program": "dft", "known_error": "We haven't tested it with a U on an f shell, and without a U another choice of orbitals often changes a share by 10 to 60% of itself, and typically moves a centre by 0.1 eV, or by 0.3 for an early metal's d and 0.7 for a metal's p."}, "notes": ["The DFT code projects the states on free atoms' orbitals, made orthogonal by Löwdin's method, and our own script averages over energy, so counts and shares are approximate.", "A shell's centre is the mean energy of the middle 80% of its filled states, over all its element's atoms, and its marks are the means around their 10% and 90% points. Its count includes its share of the bonds, so a formally empty shell has one too.", "What a shell has below the lowest energy that is counted, as in the 2s bands of N, O and F, is left out, so its count can be short.", "Energies are from the valence-band top, and states are counted down to −12 eV, or −17 for Ba 5p. A shell may have gaps between its marks, so its centre is a mean and needn't be a level. Weight in a distant band can pull a mark far out, and the centre too.", "The U lowers the filled states of the shell that it acts on and raises the empty ones, so these figures depend on its size.", "The shares of the highest filled and the lowest empty state are means over any states that are degenerate with them. Those within 0.3 eV can differ, since a flatter band nearby can outweigh that state.", "The rest of the states lies in shells that aren't named, such as most elements' outer s, or in no orbital, as between the atoms. Most metals' empty p shells aren't projected on, so their neighbours' counts and shares take in part of that weight.", "The empty d shell of Ba is projected on for the shares, and not for the counts.", "The d shells of Ba and Ce are wide enough to take in part of the neighbours' states, so their weight in the filled states can be too high.", "These states are calculated without spin–orbit coupling, which would split Ba 5p and Ce 4f.", "The remaining notes are on the crystal's structure and ground state.", "In our tests on UO₂, CeO₂ and CeF₃, the gap in r²SCAN+U was about 1 to 3 eV too narrow (against the measured gaps in Chen and Kaltsoyannis, J. Phys. Chem. C 126, 11426, 2022; Lukens et al., Chemical Science, 2023; and Itoh et al., Journal of Luminescence, 2009).", "r²SCAN+U can choose the wrong magnetic order, or give one to a crystal that really has none."], "caution": "The crystal's structure or ground state is in some doubt; see the notes after the results.", "values": {"filled_shells": {"Ba 5p": {"electrons_per_atom": 5.8, "centre_eV": -13.63, "lower_mark_eV": -14.1, "upper_mark_eV": -12.9}, "Ce 5d": {"electrons_per_atom": 1.2, "centre_eV": -4.45, "lower_mark_eV": -5.1, "upper_mark_eV": -3.5}, "Ce 4f": {"electrons_per_atom": 1.2, "centre_eV": -0.43, "lower_mark_eV": -3.6, "upper_mark_eV": 0.0}, "O 2p": {"electrons_per_atom": 5.0, "centre_eV": -3.89, "lower_mark_eV": -4.9, "upper_mark_eV": -3.0}}, "shares_within_0.3_eV_of_the_valence_band_top_percent": {"Ce 4f": 97, "O 2p": 1, "Ba 5d": 1, "Ce 5d": 1}, "shares_within_0.3_eV_of_the_conduction_band_bottom_percent": {"Ba 5d": 60, "Ce 5d": 25, "Ce 4f": 7, "O 2p": 5, "the rest": 4}, "shares_of_the_highest_filled_state_percent": {"Ce 4f": 98, "O 2p": 1, "Ba 5d": 1, "Ce 5d": 1}, "shares_of_the_lowest_empty_state_percent": {"Ba 5d": 61, "Ce 5d": 26, "Ce 4f": 5, "O 2p": 4, "the rest": 3}}, "structure": {"cell": {"a": 12.916, "b": 4.41, "c": 7.367, "beta": 124.52}, "sites": [["Ba", "4i", 0.3701, 0, 0.0149], ["Ce", "4i", 0.1097, 0, 0.4107], ["O", "2a", 0, 0, 0], ["O", "4i", 0.1207, 0, 0.7401], ["O", "4i", 0.3446, 0, 0.63]], "relaxed_in": "r²SCAN+U (U = 1 eV on Ce)", "starting_structure": "a calculated one from the Alexandria database"}, "ground_state": {"method": "r²SCAN+U", "program": "dft", "energy_above_hull_meV_per_atom": 35, "magnetic_order": "antiferromagnetic", "kind_of_order_is_decided_in_this_method": false}, "notes_on_the_results": {"notes": ["The highest energy at which Ba 5p holds most of the states is −13.08 eV, and the next band begins 7.85 eV above that.", "The remaining notes are on the crystal's structure and ground state.", "The magnetic order is undecided, since the lowest states are too close to rank with confidence.", "The gap depends on the order: in r²SCAN+U and on the same k-points, another state, with a net moment of 2.0 μB per formula unit, has a gap that is 0.09 eV narrower.", "The electrons with a U may settle in several states, and this is the lowest that a search found in this cell."]}, "run_times": {"this_property": ["r²SCAN+U single point with density of states, 2 runs (18 atoms, 84 k-points, 624-point k-mesh for the density of states, spin-polarised): 75 s each on 16 vCPUs (Intel Xeon).", "Of these, the runs added for the analysis of the shells (methods run: r²SCAN+U) used 20 vCPU-minutes.", "Of these, the runs added for the analysis of the band edges (methods run: r²SCAN+U) used 20 vCPU-minutes.", "A calculation may also rest on runs that weren't added for it."]}}